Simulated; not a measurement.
{"formula": "SbAsTeSe2", "space_group": "R3m", "property": "lattice thermal conductivity", "of": {"temperature_K": 600}, "method": {"name": "the phonons' Boltzmann equation with three-phonon, four-phonon and isotope scattering, and wave-like tunnelling between branches, on forces from r²SCAN+rVV10", "program": "The DFT code, phono3py 4.13 and FourPhonon 1.3, with our own scripts for the force constants", "known_error": "In our tests near 300 K, some in PBEsol, crystals that were too anharmonic for this method or had imaginary modes came out at 0.3 to 4 times the measured value."}, "notes": ["Sb and As are ordered here on sites with like surroundings, over which a real sample may mix them at random. The conductivity is the ordered model's. Scattering by disorder is left out, so the disordered alloy's may be several times lower, above all where it mixes unlike masses.", "An element's sites are numbered in the order in which the structure lists them.", "Wavevectors q are in the reciprocal axes of the conventional cell.", "The values leave out spin–orbit coupling.", "The remaining notes are on the crystal's structure and ground state.", "The ground state's two gaps alone don't show whether spin–orbit coupling has inverted the bands.", "Without spin–orbit coupling, a narrow gap in r²SCAN+rVV10 of a compound of Sb, Te, Hg or Tl can be too wide as well as too narrow.", "With spin–orbit coupling a gap in r²SCAN+rVV10 is usually too narrow, unless the bands are inverted, so it needn't be nearer the real one than the gap without."], "caution": "Some of these results are doubtful; see the notes after them.", "structure": {"cell": {"a": 3.994, "c": 29.117}, "sites": [["Sb", "3a", 0, 0, 0], ["As", "3a", 0, 0, 0.2115], ["Te", "3a", 0, 0, 0.8235], ["Se", "3a", 0, 0, 0.3875], ["Se", "3a", 0, 0, 0.6035]], "relaxed_in": "r²SCAN+rVV10", "starting_structure": "a calculated one, made by putting other elements into a structure from the Materials Project or the Crystallography Open Database and relaxing it with the learned potential PET-OMat"}, "values": {"conductivity_W_per_m_K": null}, "ground_state": {"method": "r²SCAN+rVV10", "program": "dft", "energy_above_hull_meV_per_atom": 6, "magnetic_order": "none"}, "notes_on_the_results": {"notes": ["The conductivity isn't settled, since at 600 K the calculated widths of its phonons are on average 21.9% of their frequencies, counting none as over 100%, and we trust this perturbation theory only up to 8%. The fitted force constants give no imaginary phonon.", "Much of the heat would pass by tunnelling between modes, which this method overestimates in a crystal of weakly bound layers, chains or molecules. The solution itself came to 0.78 W/(m K), as a mean over directions. That and the figures below may be far off, and count as no values. In our tests, crystals that were too anharmonic mostly came out at 0.4 to 0.9 times their measured conductivities, but CuI at 4 times. The force constants were fitted to the forces in 166 randomly displaced supercells, without the long-range forces of Born charges, for which the crystal's gap in r²SCAN+rVV10 is too narrow.", "By direction, the solution came to 0.97 W/(m K) in the plane of a and b, and 0.41 along c. The lowest isn't settled, since much of it is tunnelling between modes, which this method overestimates across weakly bound layers or chains.", "The heat capacity is 1.53 MJ/(m³ K). In displacements as large as classical thermal motion's, the cubic forces are 26% of the harmonic ones. The strongest bonds set that figure, which says little of a loosely held atom. Over all the modes, most of which carry little heat, the phonons' widths are on average 21.9% of their frequencies. Four-phonon collisions make 16% of the scattering of those that carry the heat.", "Half of the heat is carried by phonons below 31 cm⁻¹, and nine tenths below 110, in a spectrum that reaches 216. Half is carried by free paths of over 8.0 nm, in modes that hold 0.87% of the heat capacity. Half is carried by phonons that are faster than 1.8 km/s, and half by those that live longer than 3.6 ps. These medians follow whichever modes still carry the heat, so more scattering can raise them.", "By frequency, in steps of 20 cm⁻¹ from zero, the shares of the heat are 26, 36, 14, 7, 6, 3, 2 and 3%, with 3% above 160. By branch, counted from the lowest at each wavevector, the first 6 carry 25, 24, 28, 3, 3 and 3%, and the other 9 together 14%.", "These are the 8 modes with the largest shares of the heat on this mesh of 2,601 wavevectors, each with its number of equivalent wavevectors, its frequency, speed and lifetime, and their joint share: branch 3 at q = (0, 0, 1/3), ×2, 10 cm⁻¹, 2.6 km/s, 76 ps, 3.9%; branch 3 at q = (1/17, 0, 0), ×6, 22 cm⁻¹, 3.8 km/s, 6.1 ps, 3.2%; branch 1 at q = (1/17, 0, 0), ×6, 11 cm⁻¹, 2.0 km/s, 22 ps, 3.2%; branch 2 at q = (1/17, 0, 0), ×6, 13 cm⁻¹, 2.2 km/s, 14 ps, 2.5%; branch 2 at q = (0, 1/17, 1/3), ×6, 12 cm⁻¹, 1.7 km/s, 30 ps, 2.5%; branch 3 at q = (1/17, 0, 1/3), ×6, 22 cm⁻¹, 3.5 km/s, 6.8 ps, 2.3%; branch 3 at q = (0, 1/17, 1/3), ×6, 25 cm⁻¹, 3.6 km/s, 5.6 ps, 2.0%; branch 1 at q = (1/17, 0, 1/3), ×6, 15 cm⁻¹, 2.0 km/s, 17 ps, 2.0%. The modes nearest Γ also stand for the longer waves that the mesh misses, so their shares, and those of the lowest frequencies, depend on the mesh. The four-phonon rates are sampled at random, so the lifetime and share of a mode that is scattered mostly that way can be far off.", "It would be 12% higher without four-phonon scattering, the same with one isotope of each element, and the same by relaxation times, which treat every collision as resisting the flow. Tunnelling between modes gives 48% of it, or 0.38 W/(m K), which is left out of the shares of the heat above. Our own correction for the longest sound waves, which phono3py's mesh samples poorly, gives 5% of the conductivity. In grains of 100 nm, whose walls scatter every phonon, it is 0.72 W/(m K), or 92% as much. That includes 0.37 W/(m K) of tunnelling, which was calculated again with the walls' scattering added to the modes' widths. Of the heat in those grains, tunnelling aside, half is carried below 36 cm⁻¹ and nine tenths below 117, and the lowest three branches carry 73%. Tunnelling isn't calculated again for the mean values without four-phonon scattering and with one isotope of each element, but is held at 0.38 W/(m K).", "By the fitted force constants, the lowest optical mode at Γ is 50 cm⁻¹, moving the atoms mostly perpendicular to c, with 31% of its kinetic energy on As, 28% on Sb, 24% on Te and 18% on Se (17% on Se1); and the lowest mode of the waves that double the cell, at q = (0, 0, 3/2), is 17 cm⁻¹, moving the atoms mostly perpendicular to c, with 29% of its kinetic energy on Sb, 25% on Te, 24% on Se (13% on Se2 and 11% on Se1) and 22% on As. Under 40 cm⁻¹ the fit can be off by tens of cm⁻¹, and can hide a weak instability. A mode can be low because its atoms are heavy, so these shares needn't show which atom is held most loosely.", "At 600 K its phonons are strongly damped. Heat then also shifts their frequencies, which is left out, and can change the value by a third or more.", "A separate calculation of its harmonic spectrum, by frozen waves, found no imaginary mode at its own wavevectors."]}, "run_times": {"this_property": ["Drawing of randomly displaced supercells: 1 s on 4 vCPUs (AMD EPYC).", "r²SCAN+rVV10 single point, 170 runs: from 11 s (20 atoms, 3×3×3 k-mesh) to 72 s (30 atoms, 72 k-points) on 16 vCPUs (AMD EPYC), summing to 68 min.", "phono3py and FourPhonon, phonon Boltzmann transport with three-phonon scattering and randomly sampled four-phonon processes, after a fit of force constants to given forces (5 atoms, 2,601 three-phonon q-points): 3.9 min on 16 vCPUs (Intel Xeon).", "Together these used 19 vCPU-hours."]}}